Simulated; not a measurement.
{"material": "amorphous Al₆₇Y₃₃ oxynitride with 28% N", "family": "silicate glasses and oxynitrides", "design": {"base": "Al", "second": "Y", "second_percent": 33, "third": null, "third_percent": 0, "fourth": null, "fourth_percent": 0, "nitrogen": 28}, "nominal_atomic_percent": {"Al": 28.93, "N": 15.91, "O": 40.91, "Y": 14.25}, "method": "One cell of this glass, which learned potentials quenched from the melt and DFT then relaxed. One cell's values scatter about the glass's. Springs kept the hot anions from pairing. So fast a quench leaves more disorder than a real glass has, and the composition may really crystallise or unmix. VASP then calculated the cells in r²SCAN+rVV10 at one k-point, without spin. A cell counts as relaxed if no force is over 0.15 eV/Å. A learned potential proposes how the ions follow a strain or a field, and directions in which it slides are pinned. That can leave one cell's modulus a fifth too high. The moduli are Voigt's averages, an upper bound. Neighbours are counted within 1.32 times the cation's usual distance to its three nearest anions, and their means are over the cations. The mean bond length averages each kind of bond's median. The formation energy is from the elements' crystals and molecules, whose runs had their own cutoff and k-meshes, with no correction. The electrons' responses are plain r²SCAN's. The spectrum is of independent electrons on a finer mesh, with the empty bands raised by HSE06's shift. Tauc's line is fitted where α is 30,000 to 200,000 per cm, and no gap is given where it ends well below the cells' lowest transitions. The index is at 633 nm, from ε∞ in a finite field, with that spectrum's dispersion.", "check_against_measurements": {"summary": "Against measurements on dense films and bulk glasses of oxides and oxynitrides, this method's mean error, and its root-mean-square error in a change, were: density 1% low and 5% (45 cases); Young's modulus 18% low and 21% (29 cases); index 1% high and 3% (34 cases); dielectric constant κ 3% low and 37% (76 cases); Tauc gap 13% low and 23% (31 cases, and 1 with no value). Over amorphous materials of all sorts, they were 1% high and 2% for 50 bond lengths, and 1% high and 13% for 53 coordination numbers. No formation energy or thermal conductivity was compared.", "properties": {"density": {"bar": "met", "least_change_taken_as_resolved": "12%"}, "Young's modulus": {"bar": "missed, with an error in a change of 21% (23% among films), against a bar of 11% and 64% for predicting no change", "least_change_taken_as_resolved": "26%"}, "refractive index": {"bar": "missed, with an error in a change of 4.1% among films, against a bar of 3.5% and 19% for predicting no change", "least_change_taken_as_resolved": "7%"}, "dielectric constant κ": {"bar": "missed, with an error in a change of 37% (45% among films), against a bar of 15% and 90% for predicting no change", "least_change_taken_as_resolved": "45%"}, "Tauc gap": {"bar": "missed, with an error in a change of 23%, against a bar of 9% and 39% for predicting no change", "least_change_taken_as_resolved": "26%"}, "mean bond length": {"bar": "missed, with an error in a change of 2.7% among films, against a bar of 2% and 22% for predicting no change", "least_change_taken_as_resolved": "4%"}, "mean coordination number": {"bar": "missed, with an error in a change of 13% (15% among films), against a bar of 10% and 69% for predicting no change", "least_change_taken_as_resolved": "17%"}}}, "atoms_in_the_cell": {"Al": 29, "N": 16, "O": 42, "Y": 15}, "density_g_per_cm3": 3.851, "youngs_modulus_gpa": 137.012, "mean_coordination": 4.864, "mean_bond_length_angstrom": 2.053, "formation_energy_ev_per_atom": -2.84, "bulk_modulus_gpa": 106.419, "shear_modulus_gpa": 53.295, "failures": [], "structure_from_the_learned_potential": {"cubic_cell_side_angstrom": 10.923, "positions_angstrom": {"Al": [[0.457, 7.105, 7.459], [0.082, 6.033, 3.924], [4.745, 7.554, 3.932], [9.726, 3.534, 9.802], [2.766, 9.767, 2.616], [5.028, 6.182, 8.942], [10.128, 9.418, 1.431], [9.389, 9.008, 4.219], [0.596, 0.232, 3.387], [1.36, 2.151, 9.307], [9.694, 3.034, 3.659], [2.64, 0.985, 6.677], [1.68, 10.711, 0.054], [7.198, 5.731, 10.743], [4.766, 7.733, 1.052], [9.605, 0.379, 9.735], [7.659, 5.675, 8.133], [6.894, 3.87, 2.663], [1.673, 7.934, 0.468], [5.616, 2.316, 4.798], [2.585, 2.786, 5.036], [9.552, 9.12, 7.559], [4.271, 0.887, 9.472], [9.248, 6.823, 5.636], [2.044, 5.114, 9.524], [4.929, 10.6, 0.717], [7.756, 4.395, 5.384], [4.981, 5.236, 1.117], [3.327, 6.08, 6.69]], "N": [[0.046, 6.219, 5.856], [9.537, 7.195, 3.84], [5.031, 6.561, 2.463], [4.051, 1.737, 5.684], [5.626, 1.804, 8.66], [8.61, 10.477, 8.358], [8.438, 4.867, 9.552], [7.879, 5.91, 6.38], [5.228, 6.486, 10.68], [5.293, 3.29, 3.351], [0.996, 10.235, 1.751], [8.687, 9.55, 2.638], [3.289, 0.692, 0.121], [6.6, 4.397, 0.926], [2.785, 4.422, 5.926], [6.09, 1.11, 0.886]], "O": [[2.921, 10.191, 6.619], [10.877, 2.95, 8.529], [10.775, 9.985, 4.523], [4.487, 6.491, 5.32], [1.338, 1.991, 6.034], [1.684, 6.064, 3.128], [10.587, 1.632, 3.26], [8.923, 1.98, 10.125], [6.509, 0.765, 4.632], [3.49, 5.258, 8.485], [10.876, 7.877, 0.902], [2.788, 1.456, 8.384], [4.305, 10.709, 2.498], [5.735, 9.901, 6.745], [10.551, 4.368, 0.177], [4.928, 10.084, 9.649], [8.105, 7.119, 0.452], [2.214, 7.409, 7.052], [0.499, 0.72, 9.963], [6.202, 8.438, 4.287], [2.404, 3.027, 3.312], [3.374, 8.645, 3.999], [4.601, 7.35, 7.722], [3.157, 8.461, 1.317], [3.55, 4.309, 1.38], [1.777, 6.245, 10.859], [9.79, 7.524, 8.416], [10.594, 4.462, 3.194], [6.529, 3.211, 6.033], [8.736, 8.617, 5.981], [1.855, 9.123, 10.055], [9.252, 10.063, 0.018], [7.039, 7.295, 8.712], [8.161, 2.641, 2.841], [9.315, 3.473, 5.38], [2.22, 10.837, 4.056], [7.492, 5.116, 3.76], [0.328, 9.013, 7.167], [2.051, 3.49, 10.18], [6.035, 4.881, 8.329], [0.685, 5.604, 8.494], [5.913, 9.066, 0.962]], "Y": [[4.617, 10.454, 4.861], [1.275, 4.389, 1.592], [3.614, 4.998, 3.71], [6.852, 2.597, 10.401], [1.547, 8.946, 5.389], [0.305, 4.024, 6.609], [6.957, 0.654, 7.166], [10.144, 6.416, 10.324], [6.395, 7.827, 6.461], [4.002, 2.127, 1.893], [3.351, 8.999, 8.388], [7.597, 7.307, 2.677], [4.667, 3.393, 7.444], [7.35, 9.005, 10.106], [7.491, 0.554, 2.581]]}}, "structure_relaxed_by_dft": {"cubic_cell_side_angstrom": 10.911, "positions_angstrom": {"Al": [[0.453, 7.095, 7.449], [0.081, 6.04, 3.912], [4.733, 7.546, 3.925], [9.723, 3.525, 9.795], [2.764, 9.763, 2.615], [5.052, 6.205, 8.921], [10.123, 9.399, 1.433], [9.366, 9.003, 4.216], [0.596, 0.231, 3.389], [1.36, 2.141, 9.293], [9.678, 3.029, 3.647], [2.637, 0.975, 6.668], [1.675, 10.69, 0.055], [7.182, 5.723, 10.714], [4.76, 7.733, 1.045], [9.6, 0.369, 9.72], [7.661, 5.665, 8.122], [6.878, 3.866, 2.648], [1.672, 7.914, 0.483], [5.61, 2.31, 4.806], [2.588, 2.785, 5.038], [9.54, 9.11, 7.55], [4.256, 0.877, 9.464], [9.239, 6.813, 5.625], [2.054, 5.106, 9.509], [4.921, 10.587, 0.721], [7.739, 4.388, 5.369], [4.967, 5.244, 1.105], [3.336, 6.082, 6.688]], "N": [[0.051, 6.216, 5.838], [9.52, 7.195, 3.832], [5.024, 6.559, 2.456], [4.045, 1.733, 5.679], [5.618, 1.798, 8.661], [8.597, 10.467, 8.346], [8.444, 4.858, 9.542], [7.871, 5.9, 6.367], [5.22, 6.493, 10.668], [5.29, 3.274, 3.354], [0.997, 10.212, 1.758], [8.672, 9.537, 2.628], [3.283, 0.686, 0.13], [6.578, 4.399, 0.919], [2.793, 4.42, 5.921], [6.096, 1.107, 0.882]], "O": [[2.917, 10.172, 6.599], [10.87, 2.951, 8.516], [10.756, 9.975, 4.519], [4.485, 6.491, 5.313], [1.339, 1.99, 6.03], [1.679, 6.077, 3.112], [10.572, 1.627, 3.239], [8.921, 1.969, 10.104], [6.506, 0.764, 4.653], [3.498, 5.274, 8.472], [10.863, 7.855, 0.914], [2.782, 1.43, 8.378], [4.309, 10.697, 2.502], [5.726, 9.895, 6.753], [10.548, 4.353, 0.186], [4.898, 10.06, 9.655], [8.096, 7.109, 0.438], [2.207, 7.397, 7.039], [0.497, 0.716, 9.954], [6.175, 8.454, 4.285], [2.396, 3.022, 3.314], [3.361, 8.632, 3.99], [4.595, 7.354, 7.695], [3.158, 8.465, 1.316], [3.545, 4.312, 1.385], [1.786, 6.238, 10.841], [9.762, 7.502, 8.393], [10.593, 4.455, 3.208], [6.52, 3.208, 6.039], [8.723, 8.606, 5.973], [1.848, 9.102, 10.054], [9.256, 10.041, 0.015], [7.004, 7.269, 8.707], [8.151, 2.643, 2.817], [9.294, 3.462, 5.364], [2.221, 10.83, 4.049], [7.471, 5.11, 3.747], [0.33, 8.995, 7.167], [2.066, 3.478, 10.152], [6.039, 4.871, 8.338], [0.691, 5.602, 8.484], [5.912, 9.06, 0.972]], "Y": [[4.613, 10.436, 4.859], [1.277, 4.379, 1.599], [3.616, 4.994, 3.706], [6.853, 2.595, 10.39], [1.541, 8.925, 5.376], [0.3, 4.022, 6.592], [6.946, 0.663, 7.159], [10.142, 6.404, 10.309], [6.396, 7.836, 6.449], [3.988, 2.132, 1.889], [3.326, 8.985, 8.376], [7.582, 7.303, 2.662], [4.658, 3.397, 7.448], [7.344, 8.991, 10.108], [7.472, 0.551, 2.589]]}}, "run_times": ["melt and quench on the learned potential PET-MAD-S 1.6 (with VASP's single points, to correct its pressure), 6 runs (97 to 102 atoms): 3,048 to 6,512 s each on 4 vCPUs (AMD EPYC, Intel Xeon).", "r²SCAN+rVV10 relaxation in VASP, 6 runs (97 to 102 atoms): 295 to 757 s each on 16 vCPUs (AMD EPYC, Intel Xeon).", "r²SCAN response to a field in VASP, 4 runs (97 to 102 atoms): 744 to 1,885 s each on 16 vCPUs (AMD EPYC, Intel Xeon).", "r²SCAN+rVV10 force constants in VASP, 4 runs (97 to 102 atoms): 462 to 822 s each on 16 vCPUs (AMD EPYC).", "r²SCAN+rVV10 elastic constants in VASP, 6 runs (97 to 102 atoms): 652 to 1,223 s each on 16 vCPUs (AMD EPYC, Intel Xeon).", "HSE06 levels in VASP, 4 runs (97 to 102 atoms): 163 to 213 s each on 16 vCPUs (AMD EPYC).", "r²SCAN optical spectrum in VASP, 4 runs (97 to 102 atoms): 472 to 924 s each on 16 vCPUs (AMD EPYC, Intel Xeon)."]}